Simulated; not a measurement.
{"formula": "CuRhIrS4", "space_group": "Imma", "property": "band gap", "method": {"name": "HSE06, without phonons or spin–orbit coupling", "program": "dft", "known_error": "In our tests HSE06 closed several narrow gaps, of up to 0.3 eV, and an optical one of 0.75 eV. A zero can also be false where the real crystal has a lower symmetry."}, "notes": ["The calculation keeps the crystal's symmetry, so it could miss a gap that needs orbitals or charges to order, or atoms to pair."], "values": {"band_gap_eV": 0.0, "band_gap_with_spin_orbit_eV": null}, "structure": {"cell": {"a": 6.88, "b": 7.026, "c": 9.815}, "sites": [["Cu", "4e", 0, 0.25, 0.6281], ["Rh", "4c", 0.25, 0.25, 0.25], ["Ir", "4a", 0, 0, 0], ["S", "8h", 0, 0.0176, 0.2404], ["S", "8i", 0.2302, 0.25, 0.0083]], "relaxed_in": "r²SCAN", "starting_structure": "a calculated one from the Alexandria database"}, "ground_state": {"method": "r²SCAN", "program": "dft", "energy_above_hull_meV_per_atom": 0, "band_gap_eV": 0.0, "band_gap_with_spin_orbit_eV": 0.0, "magnetic_order": "none"}, "notes_on_the_results": {"notes": ["HSE06 with spin–orbit coupling wasn't run, since so plain a metal would have no gap with it either."]}, "run_times": {"this_property": ["HSE06 single point with band energies (14 atoms, 4×4×4 k-mesh, bands at 4 k-points): 34 s on 16 vCPUs (AMD EPYC).", "HSE06 single point (14 atoms, 4×4×4 k-mesh): 23 s on 16 vCPUs (AMD EPYC).", "Together these used 15 vCPU-minutes."]}}